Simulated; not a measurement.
{"formula": "AgZnScCl6", "space_group": "P-31c", "property": "effective masses", "method": {"name": "r²SCAN without spin–orbit coupling or phonons, as the bare bands' conductivity masses, averaged over each edge's carriers at 300 K", "program": "The DFT code and BoltzTraP2 26.3.1"}, "notes": ["A carrier's mass is the harmonic mean over directions.", "The distance to the next band is the least at one k-point, among the states within 0.1 eV of the edge.", "The remaining notes are on the crystal's structure and ground state.", "r²SCAN puts Cu's and Ag's filled d levels too high, so such a compound's gap is typically 1 to 2 eV too narrow, and can close."], "caution": "Some of these results are doubtful; see the notes after them.", "values": {"electron_mass_mₑ": 4.9, "electron_masses_by_direction_mₑ": {"in the ab plane": 4.1, "along c": 8.3}, "electron_density_of_states_mass_mₑ": 8.4, "effective_density_of_conduction_states_at_300_K_per_cm3": 6.1e+20, "conduction_bottom_at": "Γ", "distance_to_the_next_conduction_band_eV": 0.0, "hole_mass_mₑ": 2.1, "hole_masses_by_direction_mₑ": {"in the ab plane": 2.5, "along c": 1.7}, "hole_density_of_states_mass_mₑ": 7.8, "effective_density_of_valence_states_at_300_K_per_cm3": 5.5e+20, "valence_top_at": "M", "distance_to_the_next_valence_band_eV": 0.0}, "structure": {"cell": {"a": 6.338, "c": 11.999}, "sites": [["Ag", "2b", 0, 0, 0], ["Zn", "2c", "1/3", "2/3", 0.25], ["Sc", "2d", "2/3", "1/3", 0.25], ["Cl", "12i", 0.0038, 0.3586, 0.1329]], "relaxed_in": "r²SCAN", "starting_structure": "a calculated one from the Alexandria database"}, "ground_state": {"method": "r²SCAN", "program": "dft", "energy_above_hull_meV_per_atom": 23, "magnetic_order": "none"}, "notes_on_the_results": {"on_the_method": {"known_error": "We have no test on bands as narrow as its electrons', whose masses depend strongly on the functional, and whose real carriers often hop as small polarons, while in our tests the holes' masses of nine semiconductors were 13% off HSE06's."}}, "run_times": {"this_property": ["r²SCAN single point with band energies, 6 runs (18 atoms, 32 k-points): from 8 s (bands at 29 k-points) to 34 s (bands at 320 k-points) on 16 vCPUs (Intel Xeon), summing to 2.1 min.", "BoltzTraP2, band interpolation and Boltzmann transport (18 atoms, 10 bands, 452 irreducible k-points): 38 s on 4 vCPUs (AMD EPYC).", "Together these used 37 vCPU-minutes."]}}